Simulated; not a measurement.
{"formula": "BiIn2CrS6", "space_group": "P2_1/m", "property": "orbital make-up of the electronic states", "method": {"name": "r²SCAN+rVV10, with Löwdin's projections of the states", "program": "our DFT code", "known_error": "In our tests on 61 crystals, our DFT code and VASP agreed within 0.05 eV on a centre and 1 point on a share nine times in ten, but another choice of orbitals often changes a share by 10 to 60% of itself, and typically moves a centre by 0.1 eV, or by 0.3 for an early metal's d and 0.7 for a metal's p."}, "notes": ["Our DFT code projects the states on free atoms' orbitals, made orthogonal by Löwdin's method, and our own script averages over energy, so counts and shares are approximate.", "A shell's centre is the mean energy of the middle 80% of its filled states, over all its element's atoms, and its marks are the means around their 10% and 90% points. Its count includes its share of the bonds, so a formally empty shell has one too.", "Energies are from the Fermi level, and states are counted down to −17 eV. A shell may have gaps between its marks, so its centre is a mean and needn't be a level. Weight in a distant band can pull a mark far out, and the centre too.", "Densities of states are of both spins, and are converged to about 5%, except beside narrow peaks and in dips. Those at the Fermi level are averaged over about 0.1 eV, so beside a steep edge they take in its tail.", "The rest of the states lies in shells that aren't named, such as most elements' outer s, or in no orbital, as between the atoms. Most metals' empty p shells aren't projected on, so their neighbours' counts and shares take in part of that weight.", "These states are calculated without spin–orbit coupling, which would split Bi 6p and In 5p.", "The remaining notes are on the crystal's structure and ground state.", "Without a U, r²SCAN+rVV10 can turn an insulating sulfide or selenide with moments into a metal, as r²SCAN did GaV₄S₈ in our tests, though most such metals had no gap in HSE06 either.", "r²SCAN+rVV10 can give a metal moments that are too large, or that the real one lacks, and can choose the wrong order."], "caution": "The crystal's structure or ground state is in some doubt; see the notes after the results.", "values": {"filled_shells": {"Bi 6s": {"electrons_per_atom": 1.9, "centre_eV": -10.85, "lower_mark_eV": -14.6, "upper_mark_eV": -4.4}, "Bi 6p": {"electrons_per_atom": 2.2, "centre_eV": null, "lower_mark_eV": null, "upper_mark_eV": -2.6}, "In 5s": {"electrons_per_atom": 0.9, "centre_eV": -6.97, "lower_mark_eV": -13.8, "upper_mark_eV": -3.8}, "In 5p": {"electrons_per_atom": 1.6, "centre_eV": null, "lower_mark_eV": null, "upper_mark_eV": -2.6}, "Cr 3d": {"electrons_per_atom": 4.7, "centre_eV": -2.73, "lower_mark_eV": -5.5, "upper_mark_eV": -0.8}, "S 3p": {"electrons_per_atom": 4.6, "centre_eV": -3.24, "lower_mark_eV": -5.7, "upper_mark_eV": -1.6}}, "states_at_the_fermi_level_per_eV_per_atom": 0.092, "mean_states_per_eV_per_atom_in_ranges_from_the_fermi_level": {"−1.5 to 0 eV": 0.24, "−0.3 to 0 eV": 0.097, "0 to 0.3 eV": 0.12, "0 to 1.5 eV": 0.22}, "shares_at_the_fermi_level_percent": {"Cr 3d": 49, "S 3p": 41, "In 5s": 2, "In 5p": 1, "the rest": 6}, "states_at_the_fermi_level_per_eV_per_atom_of_its_element": {"Bi 6s": 0.001, "Bi 6p": 0.004, "In 5s": 0.009, "In 5p": 0.006, "Cr 3d": 0.45, "S 3p": 0.062}}, "structure": {"cell": {"a": 11.129, "b": 3.828, "c": 12.235, "beta": 116.25}, "sites": [["Bi", "2e", 0.2022, 0.25, 0.11], ["In", "2e", 0.592, 0.25, 0.1431], ["In", "2e", 0.9671, 0.25, 0.7208], ["Cr", "2e", 0.2719, 0.25, 0.5935], ["S", "2e", 0.0718, 0.25, 0.4273], ["S", "2e", 0.2298, 0.25, 0.7616], ["S", "2e", 0.5887, 0.25, 0.9315], ["S", "2e", 0.6065, 0.25, 0.3695], ["S", "2e", 0.7347, 0.25, 0.723], ["S", "2e", 0.9605, 0.25, 0.1061]], "relaxed_in": "r²SCAN+rVV10", "starting_structure": "a calculated one from the Open Quantum Materials Database"}, "ground_state": {"method": "r²SCAN+rVV10", "program": "our DFT code", "energy_above_hull_meV_per_atom": 128, "magnetic_order": "antiferromagnetic", "kind_of_order_is_decided_in_this_method": false}, "notes_on_the_results": {"notes": ["Part of Bi 6p lies far down, among the s bands, which pull its lower mark down to −12.5 eV, and can pull its centre too, which comes out at −4.92 eV, so neither is given as a value.", "Part of In 5p lies far down, among the s bands, which pull its lower mark down to −13.9 eV, and can pull its centre too, which comes out at −7.22 eV, so neither is given as a value.", "Within 1.5 eV of the Fermi level the density of states, per eV and atom and averaged over about 0.1 eV, is highest (0.58) at −1.40 eV. Within 1.5 eV of the Fermi level it is lowest (0.060) at −0.70 eV.", "The remaining notes are on the crystal's structure and ground state.", "Started from a learned potential's guess instead, DFT relaxes the crystal into another form, with space group P2_1/m and 23.88 Å³ per atom, which is 34 meV per atom lower, and which the energy above the hull doesn't count.", "The magnetic order is undecided, since the lowest states are too close to rank with confidence."]}, "run_times": {"this_property": ["Our DFT code, r²SCAN+rVV10 single point with density of states (40 atoms, 81 k-points, 408-point k-mesh for the density of states, spin-polarised): 11 min on 16 vCPUs (AMD EPYC)."]}}